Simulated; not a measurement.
{"formula": "Li3NbO4", "space_group": "P2/c", "property": "Seebeck coefficient against doping and temperature", "of": {"carriers": "electrons"}, "method": {"name": "Boltzmann equation at a constant relaxation time, on r²SCAN's bands with spin–orbit coupling", "program": "The DFT code and BoltzTraP2 26.3.1", "known_error": "In our only tests with gaps over 1 eV in r²SCAN, on three oxides and TiCoSb, whose gaps reach 2.2 eV, it fell short of all 14 measured coefficients, typically by a third."}, "notes": ["BoltzTraP2 interpolated the bands from 254 k-points that symmetry leaves distinct, and misses further points near the edges by about 2 meV.", "Each mass is that of one parabolic band with as many electrons and the same conductivity or Seebeck coefficient.", "The values without an axis are for grains of all orientations side by side. In so low a symmetry the axes are the conductivity's principal ones, which are found anew at each doping and temperature.", "While one sign of carrier conducts, the coefficient depends on how the relaxation time changes with energy, and not on its length. The second set of values has scattering in proportion to the density of states, which in doped crystals missed measurements by more, nearly always falling short, and sometimes had the wrong sign.", "Doping only moves the Fermi level in the static crystal's bands, which is crude at 10²¹ per cm³. Phonon drag and polarons are left out, and whether the crystal can be so doped or so heated isn't calculated.", "The remaining notes are on the crystal's structure and ground state.", "In a wide-gap oxide of Ti, V, Nb, Ta, Mo or W, the gap in r²SCAN is typically 0 to 15% below the measured edge of absorption, by our tests."], "caution": "Some of these results are doubtful; see the notes after them.", "structure": {"cell": {"a": 5.11, "b": 6.009, "c": 5.109, "beta": 108.78}, "sites": [["Li", "2e", 0, 0.0884, 0.25], ["Li", "2e", 0, 0.6283, 0.25], ["Li", "2f", 0.5, 0.8713, 0.25], ["Nb", "2f", 0.5, 0.3416, 0.25], ["O", "4g", 0.257, 0.136, 0.0172], ["O", "4g", 0.2749, 0.3901, 0.4976]], "relaxed_in": "r²SCAN", "starting_structure": "a calculated one from the Open Quantum Materials Database"}, "values": {"net_doping_per_cm3": [1e+18, 1e+19, 1e+20, 1e+21], "seebeck_coefficient_microvolt_per_K": {"300 K": [-618, -421, -240, -116], "600 K": [-752, -554, -359, -180], "900 K": [-809, -611, -413, -221]}, "seebeck_coefficient_with_scattering_by_density_of_states_microvolt_per_K": {"300 K": [-519, -322, -137, -19], "600 K": [-641, -443, -248, -78], "900 K": [-716, -518, -320, -134]}, "seebeck_coefficient_by_axis_microvolt_per_K": {"best conducting": {"300 K": [-614, -418, -237, -113], "600 K": [-748, -550, -355, -176], "900 K": [-805, -606, -409, -217]}, "second": {"300 K": [-601, -404, -221, -136], "600 K": [-780, -582, -386, -199], "900 K": [-828, -630, -432, -237]}, "third": {"300 K": [-649, -452, -273, -99], "600 K": [-731, -533, -338, -161], "900 K": [-793, -595, -398, -207]}}, "conductivity_over_relaxation_time_1e18_per_ohm_m_s": {"300 K": [0.014, 0.14, 1.3, 10], "600 K": [0.0089, 0.089, 0.88, 7.5], "900 K": [0.006, 0.06, 0.59, 5.3]}, "conductivity_over_relaxation_time_by_axis_1e18_per_ohm_m_s": {"best conducting": {"300 K": [0.019, 0.19, 1.8, 14], "600 K": [0.012, 0.12, 1.2, 10], "900 K": [0.0079, 0.079, 0.78, 7.0]}, "second": {"300 K": [0.013, 0.13, 1.2, 9.0], "600 K": [0.0075, 0.074, 0.74, 6.9], "900 K": [0.0055, 0.055, 0.55, 5.1]}, "third": {"300 K": [0.0088, 0.088, 0.88, 8.1], "600 K": [0.0073, 0.072, 0.7, 5.5], "900 K": [0.0044, 0.044, 0.43, 3.8]}}, "fermi_level_above_the_conduction_band_bottom_eV": {"300 K": [-0.11, -0.05, 0.01, 0.11], "600 K": [-0.31, -0.19, -0.07, 0.06], "900 K": [-0.55, -0.37, -0.19, 0.0]}, "conductivity_mass_in_electron_masses": {"300 K": [2.1, 2.1, 2.2, 2.7], "600 K": [3.1, 3.2, 3.2, 3.8], "900 K": [4.7, 4.7, 4.8, 5.3]}, "seebeck_mass_in_electron_masses": {"300 K": [2.6, 2.6, 2.9, 4.3], "600 K": [3.7, 3.7, 3.8, 4.0], "900 K": [3.8, 3.8, 3.9, 3.8]}, "highest_power_factor_over_relaxation_time_1e10_W_per_m_K2_s": {"300 K": 14, "600 K": 24, "900 K": 26}, "doping_at_that_power_factor_per_cm3": {"300 K": 1e+21, "600 K": 1e+21, "900 K": 1e+21}, "seebeck_coefficient_at_that_power_factor_microvolt_per_K": {"300 K": -118, "600 K": -180, "900 K": -221}, "gap_of_these_bands_eV": 4.4}, "ground_state": {"method": "r²SCAN", "program": "dft", "energy_above_hull_meV_per_atom": 6, "magnetic_order": "none"}, "notes_on_the_results": {"notes": ["The bands have a gap of 4.40 eV, against a gap of 4.40 eV without spin–orbit coupling.", "Within 0.3 eV of their bottom, the conduction bands have minima at Γ (one valley), at a point near k = (0.4, 0, −0.51) (2 valleys, 0.08 eV higher), at the zone-boundary point k = (0.5, 0, −0.5) (one valley, 0.11 eV higher) and at the zone-boundary point k = (0.5, 0.5, 0) (one valley, 0.22 eV higher). Here k is in the reciprocal axes of the conventional cell. Valleys with a barrier of under 15 meV between them count as one.", "The highest power factor is sought among the dopings of 10¹⁷ to 10²¹ per cm³ that give the coefficient the carriers' own sign, and leave the Fermi level within 0.5 eV of the gap. At 600 and 900 K it is still rising at one of those limits.", "The remaining notes are on the crystal's structure and ground state.", "The crystal lies 6 meV per atom above another structure of this formula, a measured one (COD 2009724) in space group I-43m."]}, "run_times": {"this_property": ["r²SCAN+SOC single point with band energies, 2 runs (16 atoms, 60 k-points): 15 s (bands at 87 k-points) and 31 s (bands at 203 k-points) on 16 vCPUs (AMD EPYC).", "BoltzTraP2, band interpolation and Boltzmann transport (16 atoms, 16 bands, 254 irreducible k-points): 5 s on 4 vCPUs (AMD EPYC).", "BoltzTraP2, band interpolation and search for valleys (16 atoms, 16 bands, 254 irreducible k-points): 2 s on 4 vCPUs (AMD EPYC).", "Together these used 13 vCPU-minutes."]}}